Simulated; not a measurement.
{"material": "amorphous Sr₀.₇Ti₀.₃O₁.₃ on 3C-SiC", "family": "amorphous insulators on silicon, germanium and other cubic channels", "design": {"channel": "3C-SiC", "host": "Sr", "guest": "Ti", "share": 0.3, "nitrogen": 0}, "what": "one periodic stack of amorphous Sr₀.₇Ti₀.₃O₁.₃ and 3C-SiC(001), with two interfaces", "formula": "Sr25Ti11C60O67Si70", "method": "A stack is periodic, with two abrupt interfaces on 3C-SiC(001), and has no native oxide, interlayer, hydrogen or fixed charge. Both of the channel's faces end in Si. The insulator has just enough extra anions to take the electrons of the faces' cut bonds. The insulator was melted and quenched between the faces by the learned potential PET-MAD, with every mass set to 25 u, under restraints that keep the channel whole, its back bonds free of anions, the anions apart and the film unpolarised. Then r²SCAN relaxed it for up to about eight steps at one k-point, with the channel's inner planes held, and lined up the two sides by the potentials at their atoms. The insulator's edges are medians over 6 cells of the glass alone, which PET-MAD quenched and r²SCAN relaxed. They are from PBE0 with 1/ε∞ of exact exchange, in one snapshot of PET-MAD's zero-point and 300 K vibrations. The channel's edges are HSE06's at r²SCAN's lattice, with the valence edge raised as spin–orbit coupling raises r²SCAN's. The code is our DFT code, but for the channel's lattice and spin–orbit shift and the glass's ε∞, which are VASP's.", "check_against_measurements": {"summary": "This method failed its check, against internal photoemission from one group on 12 channels and photoemission from seven groups on silicon. Between channels, a change in the insulator's conduction edge over the channel's valence edge was 0.68 eV off (root mean square), where 0.5 was allowed and predicting no change gives 0.70. A change of insulator was 0.69 eV off for electrons, against 0.64, and 0.87 for holes, against 0.92. Without silica, both were about twice as far off as predicting no change. Against internal photoemission, the conduction edges of insulators other than silica lay 0.5 eV too low on silicon, on average, and 0.5 eV too high on germanium. Barriers for holes were 0.7 eV too high on average, and Al₂O₃'s and HfO₂'s on silicon 0.9 to 2.3 eV too high. Nine of the alloy channels weren't compared, SiGe among them. The channel's gap, which the barrier for electrons subtracts, is unchecked, as are the density, the permittivity and the bonds.", "properties": {}}, "caveats": ["The potential feels no long-range field, and it sets where the ions near the interface end up, and so the interface's dipole. Melting eight pairs again in r²SCAN moved their mean barriers by up to 0.7 eV, and the standard errors leave that out.", "A stack has a gap if r²SCAN gives it over 0.3 eV at its one k-point. The others are averaged in, and the mean is unsound if they are the majority.", "By our own rule, a cell is partly crystallised if its cations' strongest Bragg peak is over half a perfect crystal's. Glassy ones have 0.15 to 0.4 of it, and some lie between.", "The hybrid's gaps of these glasses can miss those of real films by about 2 eV either way. Silica's is 9.9 eV against a measured 8.9 (Afanas'ev and Stesmans, 2000)."], "this_stack": {"electron_barrier_ev": 3.8, "hole_barrier_ev": -0.566, "r2scan_gap_at_one_k_point_ev": 1.028}, "mean_of_all_stacks": {"electron_barrier_ev": 2.856, "hole_barrier_ev": 0.379, "percent_with_a_gap": 100.0}, "partly_crystallised": false, "strongest_bragg_peak_of_the_cations": 0.285, "mean_atom_of_the_channel_faces": {"bonds_to_insulator_anions": 2.0, "bonds_to_insulator_cations": 0.0, "bonds_along_the_face": 0.0, "share_with_under_four_bonds": 0.0}, "largest_force_left_ev_angstrom": 0.079, "quench_ps": 13.8, "structure_from_learned_potential": {"lattice_angstrom": [[8.708, 4.354, 0.0], [-4.354, 8.708, 0.0], [0.0, 0.0, 35.528]], "sites_fractional": [["Si", 0.0209, 0.0056, 0.3638], ["Si", 0.3073, 0.1006, 0.3654], ["Si", 0.1994, 0.4006, 0.3646], ["Si", 0.4945, 0.4997, 0.3663], ["Si", 0.3691, 0.7882, 0.3714], ["Si", 0.7286, 0.9145, 0.3744], ["Si", 0.604, 0.2013, 0.3666], ["Si", 0.9015, 0.3008, 0.3672], ["Si", 0.7905, 0.5989, 0.366], ["Si", 0.0778, 0.6937, 0.3629], ["C", 0.2528, 0.25, 0.3364], ["C", 0.3516, 0.9444, 0.3384], ["C", 0.4426, 0.6514, 0.3385], ["C", 0.5492, 0.3501, 0.3373], ["C", 0.6565, 0.0483, 0.3394], ["C", 0.7462, 0.7569, 0.3399], ["C", 0.8464, 0.4493, 0.3372], ["C", 0.9551, 0.154, 0.3367], ["C", 0.0491, 0.8503, 0.3346], ["C", 0.1447, 0.5474, 0.3352], ["Si", 0.1021, 0.2015, 0.3053], ["Si", 0.2021, 0.8989, 0.3054], ["Si", 0.2976, 0.6, 0.3057], ["Si", 0.4012, 0.3002, 0.3056], ["Si", 0.5037, 0.9961, 0.3076], ["Si", 0.5964, 0.7042, 0.3077], ["Si", 0.6987, 0.3996, 0.3059], ["Si", 0.8021, 0.1002, 0.3064], ["Si", 0.8958, 0.8014, 0.3059], ["Si", 0.9958, 0.4979, 0.3052], ["C", 0.15, 0.05, 0.2757], ["C", 0.45, 0.15, 0.2757], ["C", 0.35, 0.45, 0.2757], ["C", 0.65, 0.55, 0.2757], ["C", 0.55, 0.85, 0.2757], ["C", 0.85, 0.95, 0.2757], ["C", 0.75, 0.25, 0.2757], ["C", 0.05, 0.35, 0.2757], ["C", 0.95, 0.65, 0.2757], ["C", 0.25, 0.75, 0.2757], ["Si", 0.0, 0.0, 0.2451], ["Si", 0.3, 0.1, 0.2451], ["Si", 0.2, 0.4, 0.2451], ["Si", 0.5, 0.5, 0.2451], ["Si", 0.4, 0.8, 0.2451], ["Si", 0.7, 0.9, 0.2451], ["Si", 0.6, 0.2, 0.2451], ["Si", 0.9, 0.3, 0.2451], ["Si", 0.8, 0.6, 0.2451], ["Si", 0.1, 0.7, 0.2451], ["C", 0.25, 0.25, 0.2145], ["C", 0.35, 0.95, 0.2145], ["C", 0.45, 0.65, 0.2145], ["C", 0.55, 0.35, 0.2145], ["C", 0.65, 0.05, 0.2145], ["C", 0.75, 0.75, 0.2145], ["C", 0.85, 0.45, 0.2145], ["C", 0.95, 0.15, 0.2145], ["C", 0.05, 0.85, 0.2145], ["C", 0.15, 0.55, 0.2145], ["Si", 0.1, 0.2, 0.1838], ["Si", 0.2, 0.9, 0.1838], ["Si", 0.3, 0.6, 0.1838], ["Si", 0.4, 0.3, 0.1838], ["Si", 0.5, 1.0, 0.1838], ["Si", 0.6, 0.7, 0.1838], ["Si", 0.7, 0.4, 0.1838], ["Si", 0.8, 0.1, 0.1838], ["Si", 0.9, 0.8, 0.1838], ["Si", 1.0, 0.5, 0.1838], ["C", 0.15, 0.05, 0.1532], ["C", 0.45, 0.15, 0.1532], ["C", 0.35, 0.45, 0.1532], ["C", 0.65, 0.55, 0.1532], ["C", 0.55, 0.85, 0.1532], ["C", 0.85, 0.95, 0.1532], ["C", 0.75, 0.25, 0.1532], ["C", 0.05, 0.35, 0.1532], ["C", 0.95, 0.65, 0.1532], ["C", 0.25, 0.75, 0.1532], ["Si", 0.0, 0.0, 0.1226], ["Si", 0.3, 0.1, 0.1226], ["Si", 0.2, 0.4, 0.1226], ["Si", 0.5, 0.5, 0.1226], ["Si", 0.4, 0.8, 0.1226], ["Si", 0.7, 0.9, 0.1226], ["Si", 0.6, 0.2, 0.1226], ["Si", 0.9, 0.3, 0.1226], ["Si", 0.8, 0.6, 0.1226], ["Si", 0.1, 0.7, 0.1226], ["C", 0.25, 0.25, 0.0919], ["C", 0.35, 0.95, 0.0919], ["C", 0.45, 0.65, 0.0919], ["C", 0.55, 0.35, 0.0919], ["C", 0.65, 0.05, 0.0919], ["C", 0.75, 0.75, 0.0919], ["C", 0.85, 0.45, 0.0919], ["C", 0.95, 0.15, 0.0919], ["C", 0.05, 0.85, 0.0919], ["C", 0.15, 0.55, 0.0919], ["Si", 0.101, 0.1996, 0.0617], ["Si", 0.201, 0.8943, 0.0623], ["Si", 0.2961, 0.595, 0.0597], ["Si", 0.3992, 0.299, 0.0613], ["Si", 0.5002, 0.9996, 0.0628], ["Si", 0.5999, 0.7013, 0.0615], ["Si", 0.7031, 0.4044, 0.0603], ["Si", 0.7989, 0.1051, 0.0627], ["Si", 0.8983, 0.8009, 0.0622], ["Si", 0.9995, 0.4995, 0.0588], ["C", 0.1543, 0.0447, 0.0334], ["C", 0.453, 0.147, 0.0321], ["C", 0.3462, 0.4429, 0.0274], ["C", 0.6517, 0.5559, 0.0282], ["C", 0.5475, 0.8522, 0.0316], ["C", 0.8463, 0.9551, 0.0337], ["C", 0.7529, 0.2534, 0.0296], ["C", 0.0508, 0.3433, 0.0271], ["C", 0.9452, 0.6565, 0.0283], ["C", 0.245, 0.7452, 0.0286], ["Si", 0.0006, 0.9999, 0.0064], ["Si", 0.308, 0.0784, 0.0035], ["Si", 0.2076, 0.3592, 0.9947], ["Si", 0.4993, 0.4999, 0.0], ["Si", 0.4013, 0.7931, 0.0012], ["Si", 0.693, 0.9226, 0.0038], ["Si", 0.598, 0.2061, 0.0024], ["Si", 0.9054, 0.2736, 0.9965], ["Si", 0.7884, 0.6381, 0.9967], ["Si", 0.0874, 0.722, 0.9969], ["O", 0.5165, 0.8608, 0.5959], ["Ti", 0.0935, 0.7225, 0.6048], ["Ti", 0.3721, 0.4882, 0.8269], ["O", 0.9134, 0.5121, 0.7157], ["Sr", 0.5529, 0.654, 0.465], ["Sr", 0.539, 0.6074, 0.7207], ["O", 0.5396, 0.2265, 0.6289], ["Sr", 0.861, 0.9412, 0.4604], ["O", 0.0855, 0.6504, 0.9565], ["O", 0.7835, 0.769, 0.5188], ["O", 0.5096, 0.4153, 0.859], ["Sr", 0.4594, 0.1847, 0.8247], ["O", 0.3542, 0.9383, 0.9795], ["O", 0.8762, 0.3387, 0.9556], ["O", 0.6619, 0.6586, 0.6355], ["O", 0.3445, 0.4503, 0.3881], ["O", 0.9661, 0.528, 0.892], ["O", 0.652, 0.0806, 0.6971], ["O", 0.8912, 0.9577, 0.3893], ["O", 0.4535, 0.151, 0.3891], ["Sr", 0.3201, 0.4183, 0.6367], ["O", 0.4766, 0.578, 0.7907], ["O", 0.8227, 0.5791, 0.9558], ["Ti", 0.8048, 0.1882, 0.8101], ["O", 0.4758, 0.8445, 0.4997], ["O", 0.3461, 0.0969, 0.6751], ["O", 0.4303, 0.8227, 0.7348], ["Ti", 0.7306, 0.2321, 0.6159], ["O", 0.7698, 0.0599, 0.6043], ["Sr", 0.6895, 0.5727, 0.5619], ["O", 0.8327, 0.2924, 0.6543], ["O", 0.9668, 0.2256, 0.4543], ["Sr", 0.3504, 0.0561, 0.6078], ["O", 0.7039, 0.7755, 0.8709], ["O", 0.2963, 0.5809, 0.4875], ["O", 0.2496, 0.8149, 0.6143], ["O", 0.6012, 0.4807, 0.5076], ["O", 0.4445, 0.5679, 0.5871], ["Sr", 0.8786, 0.5381, 0.6519], ["Ti", 0.6464, 0.9363, 0.8494], ["Ti", 0.9222, 0.6701, 0.7432], ["O", 0.9356, 0.2387, 0.7794], ["O", 0.5528, 0.3505, 0.9778], ["Ti", 0.9506, 0.6905, 0.5156], ["O", 0.9387, 0.6448, 0.3876], ["O", 0.0529, 0.3572, 0.3877], ["O", 0.9262, 0.0829, 0.5176], ["O", 0.6475, 0.0635, 0.9794], ["O", 0.0017, 0.729, 0.468], ["O", 0.2772, 0.3395, 0.8122], ["Sr", 0.7641, 0.2985, 0.5031], ["O", 0.6526, 0.2065, 0.7812], ["O", 0.934, 0.5069, 0.5188], ["Sr", 0.0404, 0.4384, 0.8214], ["O", 0.1628, 0.0509, 0.3873], ["Ti", 0.5098, 0.1857, 0.6807], ["Sr", 0.8879, 0.7726, 0.9128], ["O", 0.1616, 0.4123, 0.9541], ["Sr", 0.4574, 0.0346, 0.4606], ["Sr", 0.2516, 0.8457, 0.691], ["O", 0.0399, 0.8734, 0.9793], ["Sr", 0.6927, 0.5665, 0.8295], ["Ti", 0.0724, 0.1468, 0.49], ["Sr", 0.7937, 0.2895, 0.7236], ["Sr", 0.3991, 0.354, 0.5292], ["O", 0.5172, 0.3533, 0.701], ["Sr", 0.6313, 0.944, 0.7552], ["O", 0.7783, 0.3468, 0.577], ["O", 0.6122, 0.0882, 0.877], ["Sr", 0.6786, 0.3051, 0.9023], ["O", 0.7891, 0.9936, 0.8189], ["O", 0.6425, 0.5499, 0.3894], ["O", 0.0751, 0.7483, 0.5522], ["O", 0.8887, 0.6096, 0.7908], ["O", 0.7712, 0.7669, 0.7233], ["O", 0.3909, 0.6505, 0.6651], ["O", 0.4514, 0.6483, 0.9788], ["Sr", 0.6631, 0.9678, 0.5462], ["O", 0.197, 0.0217, 0.4724], ["Ti", 0.9938, 0.4877, 0.9383], ["Sr", 0.0427, 0.3394, 0.5692], ["O", 0.9558, 0.1245, 0.9799], ["Sr", 0.0948, 0.4605, 0.4632], ["Ti", 0.4851, 0.699, 0.6228], ["O", 0.6682, 0.9115, 0.416], ["Sr", 0.3346, 0.7311, 0.5431], ["O", 0.1616, 0.2947, 0.509], ["O", 0.4325, 0.8064, 0.4119], ["O", 0.0975, 0.5364, 0.6135], ["O", 0.8126, 0.3236, 0.8461], ["O", 0.2102, 0.7375, 0.3879], ["O", 0.7514, 0.2519, 0.3886], ["Sr", 0.302, 0.7771, 0.7893], ["O", 0.7413, 0.7933, 0.978], ["O", 0.2656, 0.2685, 0.5869], ["O", 0.2669, 0.2102, 0.9787], ["O", 0.9624, 0.7774, 0.6355], ["Sr", 0.2348, 0.7908, 0.4565], ["O", 0.2363, 0.6063, 0.8363], ["Sr", 0.7562, 0.8932, 0.6561], ["O", 0.5672, 0.156, 0.5082], ["O", 0.4988, 0.9282, 0.8178], ["O", 0.0909, 0.7542, 0.7399]]}, "structure_after_r2scan": {"lattice_angstrom": [[8.708, 4.354, 0.0], [-4.354, 8.708, 0.0], [0.0, 0.0, 35.528]], "sites_fractional": [["Si", 0.0205, 0.0053, 0.3642], ["Si", 0.308, 0.1004, 0.366], ["Si", 0.2, 0.4007, 0.365], ["Si", 0.4955, 0.5002, 0.3662], ["Si", 0.3723, 0.7857, 0.3717], ["Si", 0.7286, 0.9166, 0.3746], ["Si", 0.605, 0.2008, 0.3668], ["Si", 0.9027, 0.3005, 0.3675], ["Si", 0.7918, 0.5995, 0.3662], ["Si", 0.0802, 0.695, 0.364], ["C", 0.2536, 0.2501, 0.3365], ["C", 0.3527, 0.9439, 0.3387], ["C", 0.4432, 0.6505, 0.3379], ["C", 0.55, 0.35, 0.3373], ["C", 0.657, 0.0487, 0.339], ["C", 0.7466, 0.7573, 0.3398], ["C", 0.8475, 0.4495, 0.3372], ["C", 0.955, 0.1535, 0.3366], ["C", 0.05, 0.8501, 0.3348], ["C", 0.1456, 0.5484, 0.3356], ["Si", 0.1025, 0.2016, 0.3058], ["Si", 0.2027, 0.8987, 0.306], ["Si", 0.2978, 0.6001, 0.306], ["Si", 0.4016, 0.3003, 0.306], ["Si", 0.5039, 0.9961, 0.308], ["Si", 0.597, 0.7041, 0.308], ["Si", 0.6994, 0.3997, 0.3063], ["Si", 0.8024, 0.1003, 0.3067], ["Si", 0.8966, 0.8017, 0.3064], ["Si", 0.9969, 0.4984, 0.3058], ["C", 0.15, 0.05, 0.2757], ["C", 0.45, 0.15, 0.2757], ["C", 0.35, 0.45, 0.2757], ["C", 0.65, 0.55, 0.2757], ["C", 0.55, 0.85, 0.2757], ["C", 0.85, 0.95, 0.2757], ["C", 0.75, 0.25, 0.2757], ["C", 0.05, 0.35, 0.2757], ["C", 0.95, 0.65, 0.2757], ["C", 0.25, 0.75, 0.2757], ["Si", 0.0, 0.0, 0.2451], ["Si", 0.3, 0.1, 0.2451], ["Si", 0.2, 0.4, 0.2451], ["Si", 0.5, 0.5, 0.2451], ["Si", 0.4, 0.8, 0.2451], ["Si", 0.7, 0.9, 0.2451], ["Si", 0.6, 0.2, 0.2451], ["Si", 0.9, 0.3, 0.2451], ["Si", 0.8, 0.6, 0.2451], ["Si", 0.1, 0.7, 0.2451], ["C", 0.25, 0.25, 0.2145], ["C", 0.35, 0.95, 0.2145], ["C", 0.45, 0.65, 0.2145], ["C", 0.55, 0.35, 0.2145], ["C", 0.65, 0.05, 0.2145], ["C", 0.75, 0.75, 0.2145], ["C", 0.85, 0.45, 0.2145], ["C", 0.95, 0.15, 0.2145], ["C", 0.05, 0.85, 0.2145], ["C", 0.15, 0.55, 0.2145], ["Si", 0.1, 0.2, 0.1838], ["Si", 0.2, 0.9, 0.1838], ["Si", 0.3, 0.6, 0.1838], ["Si", 0.4, 0.3, 0.1838], ["Si", 0.5, 1.0, 0.1838], ["Si", 0.6, 0.7, 0.1838], ["Si", 0.7, 0.4, 0.1838], ["Si", 0.8, 0.1, 0.1838], ["Si", 0.9, 0.8, 0.1838], ["Si", 1.0, 0.5, 0.1838], ["C", 0.15, 0.05, 0.1532], ["C", 0.45, 0.15, 0.1532], ["C", 0.35, 0.45, 0.1532], ["C", 0.65, 0.55, 0.1532], ["C", 0.55, 0.85, 0.1532], ["C", 0.85, 0.95, 0.1532], ["C", 0.75, 0.25, 0.1532], ["C", 0.05, 0.35, 0.1532], ["C", 0.95, 0.65, 0.1532], ["C", 0.25, 0.75, 0.1532], ["Si", 0.0, 0.0, 0.1226], ["Si", 0.3, 0.1, 0.1226], ["Si", 0.2, 0.4, 0.1226], ["Si", 0.5, 0.5, 0.1226], ["Si", 0.4, 0.8, 0.1226], ["Si", 0.7, 0.9, 0.1226], ["Si", 0.6, 0.2, 0.1226], ["Si", 0.9, 0.3, 0.1226], ["Si", 0.8, 0.6, 0.1226], ["Si", 0.1, 0.7, 0.1226], ["C", 0.25, 0.25, 0.0919], ["C", 0.35, 0.95, 0.0919], ["C", 0.45, 0.65, 0.0919], ["C", 0.55, 0.35, 0.0919], ["C", 0.65, 0.05, 0.0919], ["C", 0.75, 0.75, 0.0919], ["C", 0.85, 0.45, 0.0919], ["C", 0.95, 0.15, 0.0919], ["C", 0.05, 0.85, 0.0919], ["C", 0.15, 0.55, 0.0919], ["Si", 0.101, 0.1998, 0.0614], ["Si", 0.2009, 0.8949, 0.0622], ["Si", 0.2966, 0.5951, 0.0596], ["Si", 0.3991, 0.2988, 0.061], ["Si", 0.5002, 0.9994, 0.0626], ["Si", 0.6004, 0.7011, 0.0611], ["Si", 0.7033, 0.4043, 0.06], ["Si", 0.7992, 0.1048, 0.0625], ["Si", 0.8984, 0.8009, 0.062], ["Si", 0.9998, 0.4998, 0.0586], ["C", 0.1538, 0.0448, 0.0335], ["C", 0.4526, 0.1466, 0.0323], ["C", 0.3465, 0.4431, 0.0276], ["C", 0.6529, 0.5557, 0.0281], ["C", 0.5473, 0.8523, 0.0318], ["C", 0.8464, 0.9547, 0.0338], ["C", 0.753, 0.2531, 0.0299], ["C", 0.0515, 0.3443, 0.0273], ["C", 0.946, 0.6568, 0.0287], ["C", 0.246, 0.7461, 0.0293], ["Si", 0.0001, 0.0, 0.0062], ["Si", 0.3076, 0.078, 0.0035], ["Si", 0.2086, 0.3595, 0.9945], ["Si", 0.4995, 0.5002, 0.0002], ["Si", 0.4013, 0.7931, 0.0013], ["Si", 0.693, 0.9218, 0.0037], ["Si", 0.598, 0.2053, 0.0027], ["Si", 0.9057, 0.275, 0.9968], ["Si", 0.7907, 0.6387, 0.9964], ["Si", 0.0896, 0.722, 0.9977], ["O", 0.5517, 0.8624, 0.5953], ["Ti", 0.1332, 0.7258, 0.6102], ["Ti", 0.3843, 0.4938, 0.8319], ["O", 0.8966, 0.5204, 0.7241], ["Sr", 0.5522, 0.6246, 0.4663], ["Sr", 0.5733, 0.6059, 0.7269], ["O", 0.5835, 0.2161, 0.6314], ["Sr", 0.8629, 0.9063, 0.4625], ["O", 0.0959, 0.648, 0.958], ["O", 0.8134, 0.7618, 0.5245], ["O", 0.5169, 0.4202, 0.8645], ["Sr", 0.4673, 0.1887, 0.8279], ["O", 0.3537, 0.9379, 0.9799], ["O", 0.8775, 0.3429, 0.9564], ["O", 0.7189, 0.6695, 0.6349], ["O", 0.3465, 0.4503, 0.3881], ["O", 0.9782, 0.5369, 0.8926], ["O", 0.688, 0.0834, 0.7016], ["O", 0.8917, 0.956, 0.3895], ["O", 0.4548, 0.1511, 0.3888], ["Sr", 0.3752, 0.4241, 0.6396], ["O", 0.4935, 0.5789, 0.7961], ["O", 0.8318, 0.584, 0.9556], ["Ti", 0.8174, 0.1956, 0.8159], ["O", 0.4823, 0.8275, 0.4965], ["O", 0.3867, 0.0822, 0.6768], ["O", 0.4563, 0.8183, 0.74], ["Ti", 0.7755, 0.2248, 0.6204], ["O", 0.8246, 0.0528, 0.6111], ["Sr", 0.7276, 0.5549, 0.5642], ["O", 0.8743, 0.3001, 0.6577], ["O", 0.9907, 0.2406, 0.4562], ["Sr", 0.3869, 0.0541, 0.6095], ["O", 0.7096, 0.7821, 0.8771], ["O", 0.3236, 0.5651, 0.4904], ["O", 0.2924, 0.8111, 0.6177], ["O", 0.6288, 0.4668, 0.5098], ["O", 0.4926, 0.5694, 0.5913], ["Sr", 0.9226, 0.5435, 0.6593], ["Ti", 0.6533, 0.9437, 0.8557], ["Ti", 0.939, 0.6781, 0.7505], ["O", 0.9533, 0.2419, 0.7859], ["O", 0.5525, 0.3502, 0.9786], ["Ti", 0.9827, 0.6897, 0.5216], ["O", 0.9389, 0.6466, 0.3878], ["O", 0.0534, 0.3566, 0.3871], ["O", 0.9435, 0.0546, 0.5121], ["O", 0.6473, 0.0629, 0.9801], ["O", 0.0268, 0.7167, 0.4725], ["O", 0.2887, 0.3464, 0.8164], ["Sr", 0.7927, 0.2859, 0.5057], ["O", 0.6682, 0.2106, 0.7859], ["O", 0.9666, 0.5071, 0.5267], ["Sr", 0.0545, 0.4453, 0.8254], ["O", 0.1622, 0.0523, 0.3867], ["Ti", 0.5437, 0.18, 0.6827], ["Sr", 0.9085, 0.7783, 0.9117], ["O", 0.1668, 0.4106, 0.9534], ["Sr", 0.4842, 0.0279, 0.4621], ["Sr", 0.2864, 0.8386, 0.6935], ["O", 0.0405, 0.8723, 0.9797], ["Sr", 0.7053, 0.572, 0.8356], ["Ti", 0.0908, 0.1375, 0.4883], ["Sr", 0.8193, 0.2866, 0.7282], ["Sr", 0.4262, 0.3367, 0.5309], ["O", 0.5376, 0.351, 0.7013], ["Sr", 0.6479, 0.951, 0.7602], ["O", 0.814, 0.3235, 0.5779], ["O", 0.6076, 0.0933, 0.8828], ["Sr", 0.6764, 0.3086, 0.906], ["O", 0.8035, 0.0044, 0.8284], ["O", 0.6443, 0.5487, 0.389], ["O", 0.1095, 0.7519, 0.557], ["O", 0.9058, 0.6271, 0.7988], ["O", 0.7998, 0.7868, 0.7306], ["O", 0.4483, 0.6577, 0.6681], ["O", 0.4509, 0.6482, 0.9794], ["Sr", 0.7166, 0.9716, 0.5527], ["O", 0.2213, 0.0256, 0.4676], ["Ti", 0.9998, 0.4897, 0.9385], ["Sr", 0.0819, 0.3414, 0.5753], ["O", 0.9557, 0.1258, 0.9802], ["Sr", 0.116, 0.456, 0.4698], ["Ti", 0.5385, 0.7052, 0.625], ["O", 0.6676, 0.9199, 0.4159], ["Sr", 0.3726, 0.7235, 0.5476], ["O", 0.1779, 0.2748, 0.5137], ["O", 0.4443, 0.7914, 0.4111], ["O", 0.1397, 0.5402, 0.6186], ["O", 0.8188, 0.3324, 0.8513], ["O", 0.2127, 0.7398, 0.3887], ["O", 0.7522, 0.2519, 0.3884], ["Sr", 0.3195, 0.7794, 0.793], ["O", 0.74, 0.7918, 0.9785], ["O", 0.3083, 0.2733, 0.5902], ["O", 0.2672, 0.2098, 0.9791], ["O", 0.0177, 0.7819, 0.6457], ["Sr", 0.258, 0.7869, 0.4599], ["O", 0.2506, 0.6141, 0.8413], ["Sr", 0.8077, 0.8954, 0.6644], ["O", 0.5967, 0.1411, 0.5115], ["O", 0.5133, 0.9339, 0.8219], ["O", 0.1146, 0.7421, 0.7436]]}, "definitions": "The barrier for holes is the channel's valence edge less the insulator's, and that for electrons is the insulator's conduction edge less the channel's. By our own rule, the glass's valence edge passes over one filled level for every 20 anions, which in oxides usually puts it 0.2 to 0.7 eV under the highest, and with nitrogen can put it further. Its conduction edge passes over up to as many empty levels that are spread over fewer than ten atoms.", "run_times": ["r²SCAN and HSE06 on the channel's crystal in our DFT code (8 atoms): 9 s on 16 vCPUs (AMD EPYC).", "melt, quench and vibrations of the glass with PET-MAD, 6 runs (101 atoms): 1,499 to 1,997 s each on 4 vCPUs (AMD EPYC).", "r²SCAN relaxation of the glass in our DFT code, 6 runs (101 atoms): 167 to 757 s each on 16 vCPUs (AMD EPYC, Intel Xeon).", "levels of the glass in our DFT code, once with HSE06 and twice with dielectric-dependent PBE0, 6 runs (101 atoms): 287 to 1,269 s each on 16 vCPUs (AMD EPYC, Intel Xeon).", "melt and quench of the insulator on the channel with PET-MAD, 10 runs (233 atoms): 551 to 1,121 s each on 16 vCPUs (AMD EPYC, Intel Xeon).", "r²SCAN relaxation of the stack in our DFT code, 10 runs (233 atoms): 143 to 611 s each on 16 vCPUs (AMD EPYC, Intel Xeon)."]}